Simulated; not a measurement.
{"formula": "FeNi2Cu", "space_group": "P4/mmm", "property": "electric field gradients and quadrupole couplings", "method": {"name": "r²SCAN", "program": "our DFT code", "known_error": "In our tests on 74 crystals, none a known magnet or with a U, 83 quadrupole couplings lay typically 10% from the measured ones, but small ones can be far off, and in four salts with nearly degenerate d orbitals Fe's Mössbauer splittings were mostly 1.6 to 3 times too large."}, "notes": ["The gradients are for atoms at rest. Vzz is the tensor's principal value of largest size. A coupling is the size of eQVzz/h, for the isotope's tabulated quadrupole moment Q (Stone, IAEA, INDC(NDS)-0833, 2021).", "The gradient at Ni is less sure than the known error says. In our repeats of gradients over 0.3 × 10²¹ V/m² that passed our other checks, our DFT code's and VASP's sizes differed by over a quarter at 17 of 48 sites of Ni and 12 of 44 of Ir, against 4% of all others.", "The gradients are those of the magnetic state, whose order, uneven filling of the orbitals or slight distortion can give a site a gradient or an asymmetry that the structure's symmetry forbids. Where it makes a site's atoms differ, the largest is given. An NQR line leaves out the hyperfine field of that order, which would split it.", "The remaining notes are on the crystal's structure and ground state.", "r²SCAN puts the magnetic metals Cr, Fe and Co too low in energy beside many of their compounds, so one that has been made can seem unstable, most of all where that element is among its competing phases.", "r²SCAN can give a metal moments that are too large, or that the real one lacks, and can choose the wrong order."], "caution": "Some of these results are doubtful; see the notes after them.", "values": {"sites": {"Fe": {"Vzz_1e21_V_per_m2": 1.79, "asymmetry": 0.0}, "Ni": {"Vzz_1e21_V_per_m2": 1.09, "asymmetry": 0.0, "isotope": "61Ni", "quadrupole_coupling_size_MHz": 4.26, "highest_NQR_line_MHz": 2.13}, "Cu": {"Vzz_1e21_V_per_m2": 0.03}}}, "structure": {"cell": {"a": 2.525, "c": 6.939}, "sites": [["Fe", "1a", 0, 0, 0], ["Ni", "2h", 0.5, 0.5, 0.2488], ["Cu", "1b", 0, 0, 0.5]], "relaxed_in": "r²SCAN", "starting_structure": "a calculated one from the Alexandria database"}, "ground_state": {"method": "r²SCAN", "program": "our DFT code", "energy_above_hull_meV_per_atom": 70, "magnetic_order": "ferromagnetic"}, "notes_on_the_results": {"notes": ["By Löwdin's projections, Cu's d orbitals hold 9.76 electrons, and dxy + dx²−y² − (dxz + dyz)/2 − dz² is +0.01, with z along the axis of Vzz. These counts move charge from anions to cations, so they compare only between sites with like neighbours, and to about 0.03 electron. A positive imbalance makes Vzz more positive, but uneven p orbitals, which aren't counted, often outweigh it.", "At Fe and Ni, a coarser mesh of k-points may change the gradient by up to a quarter, or by 0.04 × 10²¹ V/m² where it is small.", "At Cu the asymmetry comes out as 0.00, with Vzz along c, and 63Cu's coupling and highest NQR line as 0.158 and 0.079 MHz. Only Vzz is given as a value, and it shows only that the gradient is near zero, since in a metal so small a one may be mostly the k-mesh's noise."]}, "run_times": {"this_property": ["Our DFT code, r²SCAN single point with electric field gradients, 2 runs (4 atoms, spin-polarised): 69 s (8,464 k-points) and 2.3 min (22,528 k-points) on 16 vCPUs (Intel Xeon).", "Our DFT code, r²SCAN single point (4 atoms, 5,408 k-points, spin-polarised): 2.5 min on 4 vCPUs (Intel Xeon).", "Together these used 65 vCPU-minutes."]}}